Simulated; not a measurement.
{"formula": "BaRhIn", "space_group": "C2/m", "property": "plasma frequency and Fermi velocity", "method": {"name": "r²SCAN", "program": "The DFT code and BoltzTraP2 26.3.1", "known_error": "In our tests on 28 metals, its plasma frequencies missed the measured ones by 13% in the median and were mostly too high, most of all in the magnets Fe and FeSn, at 1.7 and 2.6 times the measured."}, "notes": ["BoltzTraP2 interpolated the bands from 1016 irreducible k-points. The sums over the Fermi surface are at 300 K, without spin–orbit coupling. The plasma frequency is Drude's, unscreened. All electrons are taken to have one mean free path λ, which isn't calculated. Correlations that make electrons heavier are left out."], "structure": {"cell": {"a": 12.794, "b": 4.641, "c": 5.85, "beta": 100.31}, "sites": [["Ba", "4i", 0.1238, 0, 0.33], ["Rh", "4i", 0.2066, 0, 0.8881], ["In", "4i", 0.4017, 0, 0.1584]], "relaxed_in": "r²SCAN", "starting_structure": "a calculated one from the Alexandria database"}, "values": {"plasma_frequency_eV": 3.03, "rms_fermi_velocity_1e5_m_per_s": 4.13, "resistivity_times_mean_free_path_1e-16_ohm_m2": 25.3, "lowest_plasma_frequency_eV": 2.0, "highest_plasma_frequency_eV": 3.74, "resistivity_times_mean_free_path_along_best_axis_1e-16_ohm_m2": 16.3, "resistivity_times_mean_free_path_along_worst_axis_1e-16_ohm_m2": 53.1}, "ground_state": {"method": "r²SCAN", "program": "dft", "energy_above_hull_meV_per_atom": 0, "magnetic_order": "none"}, "notes_on_the_results": {"notes": ["The plasma frequency is 3.74 eV along b, 3.09 at 3° from the normal to the bc plane and 2.00 at 3° from c, with a root mean square of 3.03. On their own k-mesh, these sums have 0.59 states per eV and atom at the Fermi level.", "The resistivity times λ is 16.3 × 10⁻¹⁶ Ω m² along b, 25.9 at 2° from the normal to the bc plane and 53.1 at 2° from c, with a harmonic mean of 25.3."]}, "run_times": {"this_property": ["r²SCAN single point with band energies, 5 runs (6 atoms, 270 k-points): from 7 s (bands at 138 k-points) to 27 s (bands at 320 k-points) on 16 vCPUs, summing to 70 s.", "BoltzTraP2, band interpolation and Boltzmann transport, 3 runs (6 atoms, 4 bands): from 3 s (138 irreducible k-points) to 6 s (1,016 irreducible k-points) on 4 vCPUs (AMD EPYC), summing to 13 s.", "Together these used 20 vCPU-minutes."]}}